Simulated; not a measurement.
{"material": "amorphous SiO₂/largely crystalline HfO₂ with an oxide layer of 75% Dy and 25% Cs", "family": "dipole layers between amorphous silica and largely crystalline hafnia", "design": {"dopant": "Dy", "codopant": "Cs", "share": 25}, "added_cations_1e14_per_cm2": {"Cs": 1.81, "Dy": 5.44}, "method": "Learned potentials made this structure. NEP89 quenched the two films, and PET-MAD relaxed them, and then, with every mass set to 25 u, melted the middle of the stack at 5000 K, held it at 3200 K for 4.5 ps, cooled it to 1400 K in 9 ps and then to 100 K, and relaxed it. r²SCAN in our DFT code at 500 eV (PAW, Γ point, dipole correction) then relaxed it for up to 12 steps, towards 0.12 eV/Å. Atoms tagged 0 stayed where the potentials put them, and those tagged 2 moved as one body. The undoped stacks' and crystalline oxides' values were calculated beforehand in our DFT code, with the same PAW files. A threshold shift is the vacuum step of a blank, which is the same stack with a layer of HfO₂, less this stack's. The learned potential is poor for open 4f shells, so it melted Y in place of Dy, and only the DFT relaxation tells the two apart. There Dy is trivalent, with its 4f electrons held in the core, so their levels are left out of the gap.", "check_against_measurements": "This method missed its check: for six elements, differences between mean shifts were 0.32 V off, where 0.25 was allowed and predicting no change gives 0.44. That supports a large change's direction, and not its size. The other quantities are unchecked. No measured shift was compared for Cs. Measured with Dy alone, in other stacks: about −0.25 V from a 1 nm cap, of which an unknown share reached the interface (Van Elshocht et al., Journal of Vacuum Science and Technology B 27, 209, 2009).", "limits": "There is no silicon channel, gate metal or fixed charge, and the layer was put at the interface by hand. The potentials have no explicit long-range electrostatics. PET-MAD's energies favour large dipoles more than r²SCAN's do, so it probably exaggerates differences between layers. The slab's free faces can set its gap. The melt's height is fixed by an assumed volume for each oxide, which the added thickness mostly repeats.", "note": "This is one small glass. Its step scatters from glass to glass by 0.6 to 1.2 V, depending on the layer, so only the mean of many is a prediction. A state's shares are as our DFT code divides it among the atoms, and another division would give other shares.", "caution": "Some of these results are doubtful; see the notes after them.", "zero_of_the_shifts": "The blank only adds HfO₂ to HfO₂, which should shift nothing, yet its vacuum step lies 0.26 ± 0.05 V from that of the stack with no layer, for an unknown cause. So the zero of these shifts is unsure by about that much, and those from the blank were mostly more negative than the measured ones.", "threshold_shift_of_all_cells_V": {"mean": -0.76, "standard_error": 0.079, "cells": 125, "mean_from_the_stack_with_no_layer": -0.489}, "r2SCAN": {"vacuum_step_hafnia_less_silica_eV": -0.929, "slab_gap_eV": 4.527, "highest_filled_state_shares": {"Si": 0.0, "O": 0.94, "Hf": 0.04, "Dy": 0.01, "Cs": 0.02}, "lowest_empty_state_shares": {"Si": 0.0, "O": 0.39, "Hf": 0.61, "Dy": 0.0, "Cs": 0.0}, "threshold_shift_V": -0.903, "largest_force_left_eV_per_angstrom": 0.097, "dopants": {"Cs": {"effective_coordination_number": 7.1, "oxygen_bond_angstrom": 3.034, "share_of_its_oxygens_on_Si": 0.81, "share_of_its_oxygens_on_Hf": 0.31}, "Dy": {"effective_coordination_number": 4.84, "oxygen_bond_angstrom": 2.212, "share_of_its_oxygens_on_Si": 0.5, "share_of_its_oxygens_on_Hf": 0.62}}, "Si_O_Si_bridges": 43, "oxygens_on_one_Si": 11, "O_O_bonds": 0}, "structure_from_the_learned_potentials": {"cell_angstrom": [10.5, 10.5, 30.0], "elements": "Si O O O O Si O Si O O O O O O O O Si O O O O Si Si O Si Si Si Si O O O O O O O O O Si O O O Si Si O O O Si O Si Si Si Si O O Si O O O O O O O Si Si O O Si Si O Si O O Hf O O O Hf O O Hf O Hf Hf Hf O O O Hf Hf Hf O O O O O O O O O O O Hf O Hf Hf O O O Hf Hf O Hf O Hf O O O O O Hf Hf O O O O O Hf O O O O Hf Hf O Hf O O O O O O O Hf Hf O Dy O Cs O O O Dy O O O Dy Dy Cs Dy Dy O O", "tags": "111110011001101000000000011101110111111111001001100110110110101100000001212111111121211212121212122122221121111111212222212221112212211122221222111111111111111111", "positions_angstrom": [[2.517, 9.534, 11.05], [6.628, 2.876, 16.68], [1.086, 1.58, 12.757], [0.443, 0.438, 15.187], [5.593, 3.754, 11.23], [8.188, 0.898, 7.022], [1.486, 5.811, 5.373], [4.169, 4.153, 11.959], [2.622, 7.98, 10.695], [5.612, 6.841, 7.369], [10.018, 4.666, 8.632], [8.948, 1.228, 11.493], [7.483, 5.501, 11.886], [2.063, 1.444, 7.993], [8.738, 9.245, 10.704], [3.98, 1.221, 6.044], [5.26, 0.381, 6.615], [0.76, 6.857, 7.688], [5.217, 0.581, 8.215], [10.128, 4.132, 6.126], [8.543, 2.496, 7.348], [6.962, 6.324, 8.168], [1.515, 7.2, 6.282], [6.756, 0.891, 6.21], [4.861, 9.972, 9.324], [2.365, 6.452, 11.137], [9.483, 2.435, 10.564], [1.156, 0.205, 13.626], [9.312, 0.175, 6.047], [2.897, 3.162, 11.532], [7.861, 7.36, 13.892], [2.689, 0.62, 14.427], [3.102, 7.544, 6.496], [7.573, 10.118, 13.056], [3.739, 5.654, 11.45], [3.978, 10.266, 10.702], [6.262, 9.452, 9.95], [1.419, 3.03, 12.214], [1.453, 10.388, 10.224], [10.29, 1.708, 9.333], [6.564, 5.441, 9.47], [5.577, 1.59, 16.544], [1.259, 4.335, 6.086], [4.125, 8.691, 8.63], [1.584, 5.702, 9.947], [7.865, 5.227, 7.302], [2.407, 1.551, 6.362], [7.448, 4.872, 14.44], [8.077, 5.887, 13.361], [0.943, 5.465, 8.509], [9.067, 4.085, 7.381], [7.769, 9.174, 9.39], [4.208, 2.432, 16.258], [0.387, 9.993, 7.912], [8.871, 10.178, 12.089], [8.329, 9.81, 16.45], [1.448, 0.438, 5.666], [0.132, 3.366, 11.27], [9.655, 5.489, 13.263], [7.754, 7.709, 8.601], [8.145, 3.386, 10.334], [8.077, 10.421, 8.367], [6.975, 4.5, 10.729], [0.718, 5.595, 13.562], [0.643, 8.482, 5.729], [5.111, 9.277, 6.29], [0.287, 9.986, 6.289], [4.492, 8.036, 7.174], [2.027, 2.975, 5.629], [0.948, 0.635, 8.913], [1.867, 4.512, 7.589], [2.294, 9.706, 12.637], [8.466, 9.686, 23.089], [9.128, 2.338, 16.951], [4.586, 9.679, 24.575], [8.642, 2.624, 20.987], [2.205, 2.962, 19.238], [10.269, 9.939, 12.93], [3.544, 2.704, 20.957], [7.684, 2.561, 18.426], [4.668, 8.632, 14.705], [2.23, 9.53, 19.169], [0.632, 0.925, 24.186], [4.166, 7.824, 16.566], [7.351, 0.937, 22.806], [8.852, 8.111, 18.822], [3.479, 6.206, 21.008], [5.883, 0.932, 24.199], [9.867, 8.083, 20.441], [3.224, 6.17, 23.095], [8.648, 9.671, 21.034], [1.777, 9.672, 24.613], [1.169, 7.731, 19.48], [4.586, 6.174, 24.576], [3.676, 4.47, 18.981], [1.778, 6.17, 24.614], [3.01, 9.435, 17.148], [7.031, 6.186, 24.627], [1.781, 2.671, 24.612], [2.457, 6.471, 17.247], [4.636, 4.43, 22.611], [0.634, 7.923, 24.19], [4.632, 0.927, 22.614], [0.633, 4.423, 24.189], [4.981, 4.438, 20.522], [4.337, 4.024, 13.545], [4.589, 2.682, 24.568], [5.87, 0.869, 17.992], [9.825, 0.849, 20.53], [9.786, 0.537, 16.88], [1.044, 4.815, 19.551], [4.764, 0.956, 20.292], [4.48, 5.855, 15.921], [2.45, 6.227, 19.184], [9.879, 0.937, 22.602], [8.619, 0.767, 18.859], [9.883, 7.931, 22.606], [4.636, 7.922, 22.617], [9.836, 9.686, 24.56], [5.883, 4.432, 24.201], [8.469, 6.186, 23.095], [3.83, 7.874, 18.955], [7.354, 7.934, 22.809], [7.032, 2.684, 24.621], [7.029, 9.684, 24.618], [5.874, 9.669, 20.189], [9.757, 4.313, 20.44], [3.44, 9.712, 20.891], [2.105, 0.922, 22.798], [9.837, 6.181, 24.568], [9.142, 6.185, 20.955], [8.467, 2.687, 23.09], [3.222, 9.673, 23.096], [0.856, 0.216, 18.049], [4.968, 7.866, 20.588], [0.565, 2.446, 20.221], [9.881, 4.434, 22.605], [2.11, 7.921, 22.805], [7.354, 4.439, 22.81], [2.106, 4.422, 22.8], [5.974, 2.727, 19.921], [9.839, 2.682, 24.562], [5.885, 7.93, 24.204], [3.222, 2.674, 23.091], [0.675, 9.885, 20.513], [7.001, 8.988, 14.94], [3.202, 1.061, 18.986], [9.277, 6.177, 16.796], [5.975, 6.165, 20.317], [1.43, 6.503, 12.438], [8.518, 4.249, 18.896], [2.45, 0.975, 16.54], [1.788, 3.04, 17.292], [6.036, 8.225, 17.017], [1.354, 4.06, 13.484], [7.247, 9.424, 18.427], [4.419, 10.372, 13.56], [8.72, 2.426, 14.097], [2.538, 4.735, 15.989], [5.631, 4.275, 15.217], [5.799, 0.646, 15.23], [1.094, 6.006, 15.039]]}, "structure_after_r2SCAN": {"cell_angstrom": [10.5, 10.5, 30.0], "elements": "Si O O O O Si O Si O O O O O O O O Si O O O O Si Si O Si Si Si Si O O O O O O O O O Si O O O Si Si O O O Si O Si Si Si Si O O Si O O O O O O O Si Si O O Si Si O Si O O Hf O O O Hf O O Hf O Hf Hf Hf O O O Hf Hf Hf O O O O O O O O O O O Hf O Hf Hf O O O Hf Hf O Hf O Hf O O O O O Hf Hf O O O O O Hf O O O O Hf Hf O Hf O O O O O O O Hf Hf O Dy O Cs O O O Dy O O O Dy Dy Cs Dy Dy O O", "tags": "111110011001101000000000011101110111111111001001100110110110101100000001212111111121211212121212122122221121111111212222212221112212211122221222111111111111111111", "positions_angstrom": [[2.536, 9.516, 11.033], [6.783, 2.844, 16.606], [1.124, 1.576, 12.677], [0.6, 0.36, 15.113], [5.544, 3.688, 11.076], [8.188, 0.898, 7.022], [1.486, 5.811, 5.373], [4.152, 4.083, 11.86], [2.682, 7.964, 10.682], [5.612, 6.841, 7.369], [10.018, 4.666, 8.632], [8.919, 1.218, 11.438], [7.433, 5.413, 11.831], [2.063, 1.444, 7.993], [8.778, 9.222, 10.66], [3.98, 1.221, 6.044], [5.26, 0.381, 6.615], [0.76, 6.857, 7.688], [5.217, 0.581, 8.215], [10.128, 4.132, 6.126], [8.543, 2.496, 7.348], [6.962, 6.324, 8.168], [1.515, 7.2, 6.282], [6.756, 0.891, 6.21], [4.861, 9.972, 9.324], [2.384, 6.446, 11.133], [9.456, 2.422, 10.518], [1.24, 0.201, 13.547], [9.312, 0.175, 6.047], [2.86, 3.159, 11.368], [7.893, 7.306, 13.767], [2.816, 0.692, 14.289], [3.102, 7.544, 6.496], [7.589, 10.08, 12.967], [3.741, 5.627, 11.472], [3.986, 10.277, 10.696], [6.267, 9.453, 9.942], [1.417, 3.024, 12.118], [1.468, 10.367, 10.208], [10.288, 1.702, 9.302], [6.531, 5.434, 9.438], [5.755, 1.538, 16.46], [1.259, 4.335, 6.086], [4.125, 8.691, 8.63], [1.597, 5.704, 9.94], [7.865, 5.227, 7.302], [2.407, 1.551, 6.362], [7.474, 4.812, 14.367], [8.08, 5.82, 13.271], [0.943, 5.465, 8.509], [9.067, 4.085, 7.381], [7.772, 9.172, 9.382], [4.371, 2.348, 16.194], [0.387, 9.993, 7.912], [8.904, 10.166, 12.033], [8.468, 9.73, 16.322], [1.448, 0.438, 5.666], [0.092, 3.358, 11.23], [9.658, 5.429, 13.126], [7.754, 7.709, 8.601], [8.118, 3.356, 10.238], [8.077, 10.421, 8.367], [6.939, 4.444, 10.652], [0.701, 5.577, 13.492], [0.643, 8.482, 5.729], [5.111, 9.277, 6.29], [0.287, 9.986, 6.289], [4.492, 8.036, 7.174], [2.027, 2.975, 5.629], [0.948, 0.635, 8.913], [1.867, 4.512, 7.589], [2.315, 9.661, 12.618], [8.699, 9.595, 22.953], [9.314, 2.237, 16.839], [4.818, 9.588, 24.439], [8.857, 2.524, 20.846], [2.415, 2.891, 19.112], [10.303, 9.964, 12.864], [3.754, 2.627, 20.822], [7.89, 2.478, 18.318], [4.767, 8.64, 14.617], [2.415, 9.448, 19.05], [0.864, 0.834, 24.05], [4.298, 7.752, 16.439], [7.584, 0.846, 22.67], [9.074, 8.051, 18.676], [3.695, 6.124, 20.873], [6.116, 0.841, 24.063], [10.074, 7.992, 20.304], [3.456, 6.079, 22.959], [8.863, 9.583, 20.898], [2.009, 9.581, 24.477], [1.37, 7.641, 19.36], [4.818, 6.083, 24.441], [3.89, 4.398, 18.846], [2.011, 6.078, 24.478], [3.148, 9.357, 17.016], [7.264, 6.095, 24.491], [2.014, 2.58, 24.477], [2.603, 6.394, 17.121], [4.868, 4.339, 22.476], [0.867, 7.832, 24.054], [4.865, 0.836, 22.478], [0.866, 4.331, 24.053], [5.188, 4.364, 20.383], [4.364, 3.828, 13.426], [4.822, 2.591, 24.432], [6.068, 0.778, 17.875], [10.038, 0.756, 20.394], [9.939, 0.424, 16.804], [1.268, 4.73, 19.459], [4.964, 0.871, 20.157], [4.528, 5.806, 15.674], [2.649, 6.144, 19.056], [10.111, 0.846, 22.466], [8.795, 0.663, 18.734], [10.116, 7.84, 22.47], [4.869, 7.831, 22.481], [10.069, 9.595, 24.424], [6.115, 4.341, 24.065], [8.702, 6.095, 22.959], [4.017, 7.788, 18.805], [7.587, 7.843, 22.673], [7.264, 2.592, 24.485], [7.261, 9.592, 24.482], [6.069, 9.58, 20.06], [9.976, 4.218, 20.31], [3.646, 9.616, 20.757], [2.338, 0.831, 22.662], [10.07, 6.089, 24.432], [9.356, 6.093, 20.818], [8.7, 2.596, 22.954], [3.454, 9.582, 22.96], [1.028, 0.143, 17.952], [5.155, 7.783, 20.448], [0.77, 2.357, 20.077], [10.113, 4.343, 22.47], [2.342, 7.83, 22.669], [7.586, 4.348, 22.675], [2.338, 4.331, 22.664], [6.171, 2.642, 19.802], [10.072, 2.591, 24.426], [6.117, 7.838, 24.068], [3.454, 2.583, 22.955], [0.887, 9.793, 20.399], [7.094, 8.95, 14.836], [3.404, 0.98, 18.854], [9.186, 6.099, 16.671], [6.174, 6.095, 20.157], [1.432, 6.538, 12.422], [8.735, 4.161, 18.773], [2.607, 0.912, 16.431], [1.963, 2.984, 17.175], [6.18, 8.128, 16.891], [1.404, 4.072, 13.374], [7.424, 9.326, 18.299], [4.544, 10.383, 13.48], [8.786, 2.38, 14.077], [2.566, 4.7, 15.839], [5.653, 4.156, 15.101], [5.957, 0.629, 15.116], [1.029, 5.939, 14.995]]}, "notes_on_the_results": {"known_limit": "Where our DFT code holds a lanthanide's 4f shell in the core, it uses pslibrary's PAW files with an added f projector. That projector was set by agreement with VASP, so a repeat in VASP isn't wholly independent. "}, "run_times": ["melt and quench of 2 cells with the learned potential PET-MAD, 64 runs (162 atoms): 1,912 to 5,877 s each on 4 vCPUs (AMD EPYC, Intel Xeon).", "r²SCAN relaxation in our DFT code, 126 runs (162 atoms): 134 to 1,678 s each on 16 vCPUs (AMD EPYC, Intel Xeon).", "HSE06 single point in our DFT code, 4 runs (162 atoms): 499 to 772 s each on 16 vCPUs (AMD EPYC)."]}